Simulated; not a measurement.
{"formula": "Ba3Mo2O8", "space_group": "C2", "property": "band gap and magnetic moments under pressure", "method": {"name": "r²SCAN+U (U = 2.7 eV on Mo), from cells of slightly less and more volume with the shape and atoms relaxed, at 0 K", "program": "dft", "known_error": "In our tests of r²SCAN on nine mostly stiff crystals without moments, the gap's dE/d ln V was on average 1.0 eV from the measured one and its dE/dP 7 meV per GPa, though a soft crystal's error per GPa can be many times that, and those tests say nothing of a magnet's slopes."}, "notes": ["The remaining notes are on the crystal's structure and ground state.", "The gap in r²SCAN+U may be too narrow, but a U on Mo or W can also open a gap in a crystal that is really a metal.", "r²SCAN+U can choose the wrong magnetic order, or give one to a crystal that really has none.", "A U can give moments to a compound with one d electron that really has none, as it does the metal SrVO₃, and VO₂, whose ions really pair.", "With a U, an order of the d orbitals can distort a crystal far more than it really does."], "caution": "Some of these results are doubtful; see the notes after them.", "values": {"gap_slope_with_pressure_meV_per_GPa": null, "gap_slope_with_log_volume_eV": null, "least_direct_gap_slope_with_log_volume_eV": -1.03, "log_moment_slope_with_log_volume": 0.07, "hydrostatic_bulk_modulus_GPa": 55.5}, "structure": {"cell": {"a": 10.433, "b": 5.952, "c": 7.898, "beta": 116.34}, "sites": [["Ba", "2a", 0, 0, 0], ["Ba", "4c", 0.2041, 0.9668, 0.6057], ["Mo", "4c", 0.0984, 0.4679, 0.7875], ["O", "4c", 0.0129, 0.7207, 0.298], ["O", "4c", 0.0341, 0.2411, 0.3117], ["O", "4c", 0.1926, 0.369, 0.0314], ["O", "4c", 0.2319, 0.4694, 0.6945]], "relaxed_in": "r²SCAN+U (U = 2.7 eV on Mo)", "starting_structure": "a calculated one from the Open Quantum Materials Database"}, "ground_state": {"method": "r²SCAN+U", "program": "dft", "energy_above_hull_meV_per_atom": 73, "band_gap_eV": 1.55, "magnetic_order": "antiferromagnetic"}, "notes_on_the_results": {"notes": ["With 2% less and more volume (steps of 0.02 in ln V), and the shape and atoms relaxed, in the same magnetic order, the pressure changes by +1.13 and −1.09 GPa, which is a bulk modulus of 55.5 GPa. Each 1% of volume changes a by 0.48%, b by 0.34% and c by 0.19%, and the angles too.", "The r²SCAN+U gap changes by +30 meV when squeezed and by −19 meV when stretched. Those make no single slope. The squeezed side alone gives a dE/d ln V of −1.52 eV and the stretched side −0.95, and neither counts as a result.", "The least direct gap changes by +24 meV when squeezed and by −17 meV when stretched, so its dE/d ln V is −1.03 eV and its dE/dP is 18.6 meV per GPa.", "The integral of the spin density's size, which is 0.17 μB per atom, changes by −0.16% when squeezed and by +0.13% when stretched, so d ln m/d ln V is 0.07.", "The remaining notes are on the crystal's structure and ground state.", "The crystal's relaxation began in space group R-3m with 13 atoms in the primitive cell, and didn't keep that symmetry."]}, "run_times": {"this_property": ["r²SCAN+U relaxation in a fixed cell, 9 runs (26 atoms, 108 k-points, spin-polarised): from 72 s (4 steps) to 4.9 min (7 steps) on 16 vCPUs, summing to 20 min.", "r²SCAN+U single point with band energies, 3 runs (26 atoms, 108 k-points, spin-polarised): from 48 s (bands at 34 k-points) to 55 s (bands at 44 k-points) on 16 vCPUs (AMD EPYC), summing to 2.6 min.", "Together these used 6.0 vCPU-hours."]}}